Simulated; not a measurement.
{"fragment": "CCHCCC", "formula": "C5H", "face": "RuAl(110)", "about": "Part of a network of reactions for the thermal atomic layer deposition of RuAl on itself. The slab was cut from the crystal at rev-vdW-DF2's lattice (a = 2.993 Å), and is 6.3 Å thick, with its lowest 50% of atoms held and Al and Ru outermost. In rev-vdW-DF2 its surface energy is 42% above that of the lowest face that was tried, (100), at chemical potentials midway between those of the film's equilibria with its two neighbouring solids. In rev-vdW-DF2's tests of this slab with Cl, CO and an adatom, a finer k-mesh than the energies' moved an energy of adsorption by up to 0.007 eV (0.4%), a wider cell (where the site was the same) by 0.01 eV (0.6%), and more held layers by 0.05 eV (2.7%), where the percentages are of those energies' mean size. The clean slab has no moment in rev-vdW-DF2, but r²SCAN+rVV10 has a magnetic state that is 1 meV an atom lower, which isn't used.", "method": "Plane-wave PAW DFT. rev-vdW-DF2 made the structures and vibrations, from starts that learned potentials proposed, and r²SCAN+rVV10, optB88-vdW and RPBE are single points on those structures. optB88-vdW is close kin to rev-vdW-DF2, so their agreement shows little, and RPBE has no dispersion, so it binds large fragments too weakly. A star marks what is adsorbed. Each fragment is alone in its cell on a clean face, where a film that grows is crowded and rough. Energies are electronic, with no zero-point energy unless they say so. The slab is Al32Ru32, with its lowest 32 atoms held, in a cell of 1.01 nm² by 22.5 Å, with a dipole correction. Its k-mesh is 2×2 shifted for structures and 3×3 for energies, which are extrapolated from a Gaussian smearing of 0.2 eV. Each energy had a search for lower electronic states. rev-vdW-DF2's also tested for a magnet, and the other methods have spin only where it found one. Free molecules and solids were relaxed in rev-vdW-DF2 too, in cells and meshes of their own, and each method has one cutoff for them and the slab. Atoms count as bonded within 1.22 times the sum of their covalent radii plus 0.1 Å, and hollows of different stacking aren't told apart. Wavenumbers are with the slab held still, so by the reduced mass the stretch of a bond to one of its atoms is too low, by up to about half where that atom is much the lighter.", "search": "The learned potential PET-MAD relaxed 112 starts, which were made by docking it at random sites. It then tried 96 changes to the lowest. Another learned potential relaxed 144 more starts. DFT relaxed 5 of the proposed structures.", "known_errors": ["Against 9 binding energies of H, O and small molecules on Ru, Rh and Ir, derived from measurements, the mean absolute error was 0.33 eV (29% of the mean size) in rev-vdW-DF2, 0.49 (43%) in r²SCAN+rVV10, 0.33 (29%) in optB88-vdW and 0.29 (25%) in RPBE. In rev-vdW-DF2, all of them were too strong. RPBE's error is mostly that of NH₃ and two alkanes, which it binds too weakly or not at all. In rev-vdW-DF2, 7 differences between them of over 0.2 eV (0.61 on average) were 25% off, and 100% had the right sign. So rev-vdW-DF2 missed our pass mark (0.2 eV and 25%, with differences under 50% off and 85% right in sign). Trends between faces are barely tested. No measured case had a halogen, a precursor or a large ligand, or was on Mo or a compound.", "A random 75 early fragments were searched again, about three times as hard and from another seed. In rev-vdW-DF2 that found a state over 0.1 eV lower (3% of a mean formation energy) in 6 of them, by at most 0.8 eV. The larger ones among them had had about 50 to 65 starts on PET-MAD, where later ones have 112."], "first_starts_that_became_something_else_on_PET-MAD": {"CHC(C)CC*": 2, "CHCCCC*": 1, "cyclo[C(CC)CCH]*": 1}, "formation_energy_eV": {"reaction": "5 CH4(g) → CCHCCC* + 9.5 H2(g)", "rev-vdW-DF2": 6.97, "r²SCAN+rVV10": 7.55, "optB88-vdW": 7.12, "RPBE": 8.49, "range": "1.52 eV, 20% of their mean size (0.58 eV without RPBE)", "signs": "agree"}, "in_rev-vdW-DF2": {"bonded": "C to 1 Al and 2 Ru; C to 1 Al and 1 Ru; C to 2 Al and 1 Ru; C to 1 Ru; C to 2 Ru", "bonds_to_the_slab_Å": {"C1–Ru(s)": [1.95, 2.11], "C1–Al(s)": [2.15], "C2–Al(s)": [2.3], "C2–Ru(s)": [2.37], "C3–Ru(s)": [2.12], "C3–Al(s)": [2.45, 2.45], "C4–Ru(s)": [2.31], "C6–Ru(s)": [1.87, 2.11]}, "own_bonds_Å": {"C1–C2": 1.33, "C2–C3": 1.37, "C3–C4": 1.42, "C4–H5": 1.09, "C4–C6": 1.42}, "bader_charge_e": -1.85, "bader_charges_e": {"C1": -0.59, "C2": -0.34, "C3": -0.4, "C4": -0.01, "H5": 0.09, "C6": -0.61}, "work_function_eV": {"clean": 4.91, "with_it": 4.71}, "d_band_centre_of_the_bonded_atoms_when_clean_eV": -0.83, "largest_move_of_a_slab_atom_Å": 0.24, "wavenumbers_cm-1": "155 181 239 255 304 352 404 436 469 477 554 798 858 1137 1257 1346 1601 3034", "poses_and_their_eV_above_it_on_the_structures_mesh": [["C to 1 Al and 2 Ru; C to 1 Al and 1 Ru; C to 2 Al and 1 Ru; C to 1 Ru; C to 2 Ru", 0.0], ["C to 1 Al and 2 Ru (×2); C to 1 Al and 1 Ru; C to 2 Al and 1 Ru; C to 1 Ru", 0.03], ["C to 1 Al and 2 Ru (×2); C to 1 Al and 1 Ru", 0.22]], "structure_Å": "C1 0.00 0.00 1.29; C2 0.14 -1.22 1.79; C3 0.74 -2.44 1.65; C4 1.15 -3.64 2.29; H5 1.58 -3.71 3.29; C6 0.99 -4.73 1.40; Al(s) 1.33 -0.89 -0.14; Ru(s) 0.29 1.51 0.09; Ru(s) -1.48 -0.91 0.09; Al(s) -0.69 -3.37 -0.10; Ru(s) 1.96 -3.33 0.15; Ru(s) 0.23 -5.82 0.08"}, "run_times": ["a search for a fragment's poses with the learned potential PET-MAD (70 atoms): 331 s on 16 vCPUs (Intel Xeon).", "relaxations with a learned potential, and not DFT (70 atoms): 21 s on one shared H100.", "rev-vdW-DF2 relaxation of a slab, 6 runs (64 to 70 atoms): 22 to 201 s each on 16 vCPUs (AMD EPYC, Intel Xeon).", "rev-vdW-DF2 single point on a slab, with a search for lower electronic states, 3 runs (64 to 70 atoms): 40 to 566 s each on 16 vCPUs (AMD EPYC, Intel Xeon).", "r²SCAN+rVV10 single point on a slab, with a search for lower electronic states, 2 runs (64 to 70 atoms): 60 to 97 s each on 16 vCPUs (AMD EPYC).", "optB88-vdW single point on a slab, with a search for lower electronic states, 2 runs (64 to 70 atoms): 53 to 61 s each on 16 vCPUs (AMD EPYC, Intel Xeon).", "RPBE single point on a slab, with a search for lower electronic states, 2 runs (64 to 70 atoms): 22 to 51 s each on 16 vCPUs (AMD EPYC, Intel Xeon).", "rev-vdW-DF2 force constants of an adsorbate by finite differences in the DFT code (70 atoms): 365 s on 16 vCPUs (AMD EPYC)."]}